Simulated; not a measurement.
{"formula": "MgCu2", "space_group": "Fd-3m", "property": "electric field gradients and quadrupole couplings", "method": {"name": "r²SCAN", "program": "dft", "known_error": "In our tests on 74 crystals, 83 quadrupole couplings of various elements lay typically 10% from the measured ones, and within 25% four times in five, though small ones can be far off."}, "notes": ["The gradients are for atoms at rest. Vzz is the tensor's principal value of largest size. A coupling is the size of eQVzz/h, for the isotope's tabulated quadrupole moment Q (Stone, IAEA, INDC(NDS)-0833, 2021)."], "structure": {"origin_choice": 2, "cell": {"a": 6.957}, "sites": [["Mg", "8a", 0.125, 0.125, 0.125], ["Cu", "16d", 0.5, 0.5, 0.5]], "relaxed_in": "r²SCAN", "starting_structure": "a measured one from the Crystallography Open Database"}, "values": {"sites": {"Mg": {"Vzz_1e21_V_per_m2": 0.0}, "Cu": {"Vzz_1e21_V_per_m2": -6.16, "asymmetry": 0.0, "Vzz_axis": "along ⟨111⟩", "isotope": "63Cu", "quadrupole_coupling_size_MHz": 32.8, "highest_NQR_line_MHz": 16.4}}}, "ground_state": {"method": "r²SCAN", "program": "dft", "energy_above_hull_meV_per_atom": 0, "magnetic_order": "none"}, "notes_on_the_results": {"notes": ["By Löwdin's projections, Cu's d orbitals hold 9.82 electrons, and dxy + dx²−y² − (dxz + dyz)/2 − dz² is +0.02, with z along the axis of Vzz. These counts move charge from anions to cations, so they compare only between sites with like neighbours, and to about 0.03 electron. A positive imbalance makes Vzz more positive, but uneven p orbitals, which aren't counted, often outweigh it."]}, "run_times": {"this_property": ["r²SCAN single point with electric field gradients, 2 runs (6 atoms): 4 s (13×13×13 k-mesh) and 7 s (17×17×17 k-mesh) on 4 vCPUs (AMD EPYC).", "r²SCAN single point (6 atoms, 1,024 k-points): 3 s on 4 vCPUs (AMD EPYC).", "Together these used 56 vCPU-seconds."]}}